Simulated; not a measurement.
{"formula": "NpO2Cl2", "space_group": "Pnma", "property": "magnetic ground state among collinear orders", "method": {"name": "r²SCAN", "program": "dft", "known_error": "On compounds of Ce, Yb and the actinides in our tests, it told rightly whether a magnet has a net moment or is an antiferromagnet in 29 of 41, and gave moments to 30 of 43 that have no magnetic order."}, "notes": ["The moments are spins alone, and a site's is that within a sphere whose radius is about 0.4 of its atom's shortest bond.", "A label such as O1 counts that element's sites, in the structure's order.", "The values with spin–orbit coupling rest on a further run, with no atom moved and the spins started along c. All the others leave it out. A small change in an actinide's spin doesn't show that the coupling matters little.", "A partly filled 5f shell has several states in r²SCAN, and a calculation can end in one that is up to 0.1 eV per atom above the lowest, with another gap and another ranking of the magnetic orders.", "The moments on neptunium are the spins alone, without the orbital moment, which opposes the spin and is usually as large or larger. The real moments on neptunium, and their order, may be quite different, or they may vanish.", "r²SCAN puts the filled 5f levels of neptunium too high and the empty ones too low, so the real gap may be much wider than r²SCAN's, as it was by 1.5 to 2 eV in our tests of three dioxides.", "With spin–orbit coupling a gap in r²SCAN is usually too narrow, so it needn't be nearer the real one than the gap without."], "caution": "Some of these results are doubtful; see the notes after them.", "structure": {"cell": {"a": 5.796, "b": 8.385, "c": 8.814}, "sites": [["Np", "4c", 0.0758, 0.25, 0.0739], ["O", "4c", 0.308, 0.25, 0.9516], ["O", "4c", 0.3417, 0.25, 0.2923], ["Cl", "8d", 0.1745, 0.5588, 0.1276]], "relaxed_in": "r²SCAN", "starting_structure": "a guess, made by putting other elements into another crystal's structure, and relaxing or resizing it with learned potentials"}, "values": {"magnetic_order": "antiferromagnetic", "kind_of_order_is_decided_in_this_method": true, "net_moment_μB_per_formula_unit": 0.0, "site_moments_μB": {"Np": [0.79, -0.79], "O1": [0.05, -0.05]}, "with_spin_orbit": {"sizes_of_spin_moments_μB": {"Np": 0.71}}, "without_it_on_the_same_k_points": {"sizes_of_spin_moments_μB": {"Np": 0.79}}, "list_of_orders": [{"order": "the ground state's order (spins opposed in all of the Np–Np pairs at 4.25 Å, all at 4.48 Å and 1/3 at 6.41 Å)", "energy_meV_per_magnetic_atom": -2.8}, {"order": "spins opposed in all of the Np–Np pairs at 4.25 Å, half at 4.48 Å and 2/3 at 6.41 Å", "energy_meV_per_magnetic_atom": -2.4}, {"order": "spins opposed in all of the Np–Np pairs at 4.25 Å, half at 4.48 Å and 1/3 at 6.41 Å", "energy_meV_per_magnetic_atom": -2.4}, {"order": "spins opposed in half of the Np–Np pairs at 4.25 Å, all at 4.48 Å and half at 6.41 Å", "energy_meV_per_magnetic_atom": -2.1}, {"order": "parallel spins", "energy_meV_per_magnetic_atom": 0}]}, "ground_state": {"method": "r²SCAN", "program": "dft", "energy_above_hull_meV_per_atom": 0}, "notes_on_the_results": {"notes": ["By their coarse meshes of k-points, the list's energies can be several meV off.", "Spins are opposed in all of the Np–Np pairs at 4.25 Å and in all at 4.48 Å. The spins form alternating (011) layers, 2.1 to 3.9 Å apart.", "This is the lowest state found from 13 collinear starts. The list's distances and energies, per Np, are from rougher runs with fewer k-points, on the structure relaxed from parallel spins. With the full k-points, and relaxed only where that promised a gain, this state lies 2.8 meV per Np below parallel spins. Relaxing this order promised next to no gain, so its structure is the one to which the parallel start relaxed. The list leaves out further states, from −1.7 up."]}}